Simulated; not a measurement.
{"formula": "Cs2SrPa2O7", "space_group": "I4/mmm", "property": "spin–orbit splittings at the band edges", "method": {"name": "r²SCAN with spin–orbit coupling", "program": "dft", "known_error": "In our tests on 11 semiconductors with no atom heavier than tellurium, r²SCAN's split-off energies were typically 5% under the measured ones (in Carrier and Wei, arXiv:cond-mat/0403409), while its gaps are usually too narrow, and its spin splittings have had only one test against measurement (Sakano et al., arXiv:1205.3005)."}, "notes": ["The bands, and so the gap, were made self-consistent with spin–orbit coupling, with no atom moved.", "The crystal has an inversion, which with time reversal keeps every level twofold, so no band's spins are split.", "Coordinates of k are in the reciprocal axes of the conventional cell.", "The remaining notes are on the crystal's structure and ground state.", "Few compounds of Pa have been made, so a missing competing phase is likelier than usual.", "Where empty 5f levels set the gap, that in r²SCAN can be far narrower than a hybrid functional's, and we haven't tested it against measurement.", "With spin–orbit coupling a gap in r²SCAN is usually too narrow, so it needn't be nearer the real one than the gap without."], "values": {"r²SCAN_gap_without_the_coupling_eV": 3.51, "r²SCAN_gap_with_the_coupling_eV": 3.04, "valence_top_at": "zone-boundary point k = (0, 0, 1)", "conduction_bottom_at": "zone-boundary point k = (0.5, 0.5, 0)", "valence_spin_splitting_meV": 0, "valence_spin_splitting_coefficient_α_eV_Å": 0, "conduction_spin_splitting_meV": 0, "conduction_spin_splitting_coefficient_α_eV_Å": 0}, "structure": {"cell": {"a": 4.405, "c": 23.839}, "sites": [["Cs", "4e", 0, 0, 0.194], ["Sr", "2a", 0, 0, 0], ["Pa", "4e", 0, 0, 0.4091], ["O", "2b", 0, 0, 0.5], ["O", "4e", 0, 0, 0.324], ["O", "8g", 0, 0.5, 0.0782]], "relaxed_in": "r²SCAN", "starting_structure": "a calculated one from the Alexandria database"}, "ground_state": {"method": "r²SCAN", "program": "dft", "energy_above_hull_meV_per_atom": 0, "magnetic_order": "none"}, "notes_on_the_results": {"notes": ["Without the coupling, neither edge is a threefold level that lies clear of the other bands, so no split-off energy is given."]}, "run_times": {"this_property": ["r²SCAN+SOC single point with band energies (12 atoms, 49 k-points, with a search for the band edges over many further k-points): 23 s on 16 vCPUs (Intel Xeon)."]}}